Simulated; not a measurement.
{"formula": "C2H7CmO8S", "space_group": "P-1", "property": "relaxed structure and formation energy", "method": {"name": "r²SCAN+rVV10", "program": "dft", "known_error": "On molecular and organic crystals with hydrogen in our tests, none with a Hubbard U, it put 14 formation energies 0.1 eV per atom below their measured enthalpies, and made volumes 5% too small, on average."}, "notes": ["DFT took every step of the relaxation. No distortion of lower symmetry was looked for, except any that an order of spins or orbitals brings, so the crystal may be unstable against one.", "The values with spin–orbit coupling rest on a further run, with no atom moved and the spins started along c. All the others leave it out. With Pa to Cm we haven't tested the coupling's effect on the formation energy against measurement, and it can differ much between functionals and between programs.", "The hull is built from a list of measured and predicted phases of these elements, in the same method. Most of those were relaxed by a learned potential and then loosely by DFT, which in a few left the potential's cell as it was.", "In our tests the cohesive energies of Th to Cm missed by up to 1 eV per atom.", "The density takes Cm's mass number as 247.", "The formation energy leaves out zero-point energy, which matters with so much hydrogen.", "The groups are judged by their atoms' distances, and leave out bonds to metals.", "A label such as H1 counts that element's sites, in the structure's order.", "Nearly all the compounds of Cm from which the hull is built are copies of like elements' compounds, so a missing competing phase is likelier than usual.", "Curium has no stable isotope, so this crystal is radioactive.", "The gap in r²SCAN+rVV10 is typically 20 to 30% too narrow, by our tests.", "With spin–orbit coupling a gap in r²SCAN+rVV10 is usually too narrow, so it needn't be nearer the real one than the gap without.", "r²SCAN+rVV10 can choose the wrong magnetic order, or give one to a crystal that really has none."], "caution": "Some of these results are doubtful; see the notes after them.", "values": {"formation_energy_eV_per_atom": -1.427, "energy_above_hull_meV_per_atom": 33, "cohesive_energy_eV_per_atom": 4.68, "band_gap_eV": 4.42, "gap_is_direct": false, "least_direct_gap_eV": 4.91, "density_g_per_cm3": 4.13, "volume_Å3_per_atom": 9.28, "magnetic_order": "ferromagnetic", "kind_of_order_is_decided_in_this_method": false, "net_moment_μB_per_formula_unit": 7.0, "formation_energy_with_spin_orbit_eV_per_atom": -1.421, "band_gap_with_spin_orbit_eV": 3.79, "covalent_groups_of_non_metals_per_formula_unit": {"H2O": 2, "C2H3O2": 1, "SO4": 1}, "dimensions_of_bonding": 2, "is_polar": false, "nearest_neighbours_Å": {"H–O": 0.98, "H–C": 1.08, "C–O": 1.27, "O–S": 1.48, "Cm–O": 2.4}, "neighbours": {"Cm": "9 O at 2.40 to 2.60 Å", "H1, H3 and H4": "1 O at 0.98 Å, facing 1 O at 1.78 to 1.93 Å (O–H···O 157 to 168°)", "H2": "1 O at 0.99 Å, facing 1 O at 1.72 Å (O–H···O 177°)", "H5, H6 and H7": "1 C at 1.08 to 1.09 Å", "C1": "2 O at 1.27 Å (118° apart) and 1 C at 1.48 Å", "C2": "3 H (1 at 1.08 and 2 at 1.09 Å) and 1 C at 1.48 Å", "O1 and O6": "2 H at 0.98 to 0.99 Å (107 to 110° apart) and 1 Cm at 2.44 to 2.52 Å", "O2, O5 and O8": "1 S at 1.48 to 1.49 Å and 1 Cm at 2.40 to 2.47 Å", "O3 and O4": "1 C at 1.27 Å and 2 Cm at 2.41 to 2.60 Å", "O7": "1 S at 1.48 Å", "S": "4 O (3 at 1.48 and 1 at 1.49 Å)"}, "lowest_mixture_of_other_formulas": [{"formula": "Cm2(SO4)3·8H2O", "space_group": "C2/c", "share_of_atoms": 0.432, "formation_energy_eV_per_atom": -1.588, "structure_is_by_analogy": true}, {"formula": "H2O", "space_group": "R-3", "share_of_atoms": 0.253, "formation_energy_eV_per_atom": -1.067, "structure_is_from": "the Materials Project"}, {"formula": "Cm(CO3)(OH)", "space_group": "P2_12_12_1", "share_of_atoms": 0.221, "formation_energy_eV_per_atom": -2.285, "structure_is_by_analogy": true}, {"formula": "C", "share_of_atoms": 0.074}, {"formula": "S", "share_of_atoms": 0.021}], "energy_above_that_mixture_meV_per_atom": 33}, "structure": {"cell": {"a": 6.754, "b": 6.876, "c": 8.609, "alpha": 68.41, "beta": 89.74, "gamma": 72.78}, "sites": [["Cm", "2i", 0.1201, 0.1472, 0.1335], ["H", "2i", 0.0722, 0.5202, 0.7078], ["H", "2i", 0.1138, 0.298, 0.4285], ["H", "2i", 0.1789, 0.8141, 0.509], ["H", "2i", 0.4048, 0.8134, 0.4516], ["H", "2i", 0.4936, 0.3183, 0.2715], ["H", "2i", 0.4175, 0.4551, 0.8363], ["H", "2i", 0.4448, 0.5473, 0.3372], ["C", "2i", 0.263, 0.6144, 0.1134], ["C", "2i", 0.4572, 0.4953, 0.2315], ["O", "2i", 0.0015, 0.3206, 0.3443], ["O", "2i", 0.1612, 0.9768, 0.7324], ["O", "2i", 0.1736, 0.8176, 0.0788], ["O", "2i", 0.1844, 0.5179, 0.041], ["O", "2i", 0.2076, 0.2426, 0.8411], ["O", "2i", 0.2552, 0.8699, 0.415], ["O", "2i", 0.317, 0.2501, 0.5723], ["O", "2i", 0.4935, 0.0482, 0.1705], ["S", "2i", 0.2985, 0.1039, 0.7438]], "relaxed_in": "r²SCAN+rVV10", "before_relaxation": {"source": "a guess, made by putting other elements into another crystal's structure, with its cell estimated from like compounds, by learned potentials and a fit to DFT's volumes", "space_group": "P-1", "cell": {"a": 6.783, "b": 6.997, "c": 8.771, "alpha": 69.71, "beta": 89.91, "gamma": 72.14}, "sites": [["Cm", "2i", 0.1181, 0.1529, 0.1266], ["H", "2i", 0.0765, 0.5203, 0.7114], ["H", "2i", 0.105, 0.2951, 0.4238], ["H", "2i", 0.1747, 0.8339, 0.4953], ["H", "2i", 0.3973, 0.8363, 0.4369], ["H", "2i", 0.4137, 0.3569, 0.3263], ["H", "2i", 0.4288, 0.5671, 0.8271], ["H", "2i", 0.4842, 0.5932, 0.2961], ["C", "2i", 0.2538, 0.6222, 0.1163], ["C", "2i", 0.443, 0.4956, 0.2365], ["O", "2i", 0.0005, 0.3247, 0.3337], ["O", "2i", 0.1673, 0.9567, 0.7518], ["O", "2i", 0.1685, 0.8232, 0.0829], ["O", "2i", 0.1735, 0.5276, 0.0437], ["O", "2i", 0.2183, 0.223, 0.8536], ["O", "2i", 0.2473, 0.8905, 0.4027], ["O", "2i", 0.3072, 0.229, 0.5863], ["O", "2i", 0.4846, 0.0587, 0.1718], ["S", "2i", 0.3019, 0.0859, 0.7551]]}}, "notes_on_the_results": {"notes": ["Another state ties with parallel spins, which are shown by convention.", "The lowest orders that were compared lie within 1 meV per magnetic atom of each other, so in this method the crystal would order only below about 10 K, if at all, unless other pairs of spins couple more strongly.", "Through its 9 O, Cm shares edges with 2 Cm, and corners with 3 S. Through its 4 O, S shares corners with 3 Cm. That count leaves out C.", "The strongest bonds, judged by their lengths, form layers, and the shortest contact between those is H–O at 1.72 Å. Between atoms other than H it is O–O at 2.71 Å.", "The formation energy is relative to antiferromagnetic distorted double hcp Cm, H₂ molecules, graphite, O₂ molecules and orthorhombic S₈.", "The magnetic order is undecided, since the lowest states are too close to rank with confidence.", "The gap depends on the order: in r²SCAN+rVV10 and on the same k-points, another state, with opposed spins and no net moment, has a gap that is 0.23 eV wider.", "The band gap runs from the top of the valence bands at Γ in the majority spin to the bottom of the conduction bands at the zone-boundary point k = (0, 0.5, 0.5) in the other. The least direct gap within one spin lies at Γ. Here k is in the reciprocal axes of the conventional cell."]}, "run_times": {"relaxation_and_ground_state": ["r²SCAN+rVV10 single point, 21 runs (spin-polarised): from 16 s (38 atoms, 24 k-points) to 2.2 min (76 atoms, 20 k-points, light settings) on 16 vCPUs, summing to 22 min.", "r²SCAN+rVV10 relaxation, 4 runs (spin-polarised): from 1.8 min (38 atoms, 120 k-points, 2 steps) to 7.2 min (38 atoms, 24 k-points, 29 steps) on 16 vCPUs, summing to 16 min.", "r²SCAN+rVV10 single point with band energies, 3 runs (38 atoms, spin-polarised): from 39 s (18 k-points, bands at 17 k-points) to 1.7 min (144 k-points, bands at 118 k-points) on 16 vCPUs, summing to 3.4 min.", "r²SCAN+rVV10+SOC single point with band energies, 2 runs (38 atoms, 18 k-points): 4.0 min (bands at 17 k-points) and 36 min (with a search for the band edges over many further k-points) on 16 vCPUs (Intel Xeon).", "Together these used 22 vCPU-hours."]}}